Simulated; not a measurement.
{"formula": "Ni6ZnGa", "space_group": "P4/mmm", "property": "orbital make-up of the electronic states", "method": {"name": "r²SCAN, with Löwdin's projections of the states", "program": "our DFT code", "known_error": "In our tests on 61 crystals, our DFT code and VASP agreed within 0.05 eV on a centre and 1 point on a share nine times in ten, but another choice of orbitals often changes a share by 10 to 60% of itself, and typically moves a centre by 0.1 eV, or by 0.3 for an early metal's d and 0.7 for a metal's p."}, "notes": ["Our DFT code projects the states on free atoms' orbitals, made orthogonal by Löwdin's method, and our own script averages over energy, so counts and shares are approximate.", "A shell's centre is the mean energy of the middle 80% of its filled states, over all its element's atoms, and its marks are the means around their 10% and 90% points. Its count includes its share of the bonds, so a formally empty shell has one too.", "In our tests against measurement (in arXiv:1505.05245 and arXiv:2007.11150), r²SCAN put the d states of Zn and Cd 1.6 to 3.2 eV too high.", "Energies are from the Fermi level, and states are counted down to −12 eV, or −17 for Zn 3d, Ga 4s and Ga 4p. A shell may have gaps between its marks, so its centre is a mean and needn't be a level. Weight in a distant band can pull a mark far out, and the centre too.", "Densities of states are of both spins, and are converged to about 5%, except beside narrow peaks and in dips. Those at the Fermi level are averaged over about 0.1 eV, so beside a steep edge they take in its tail.", "The rest of the states lies in shells that aren't named, such as most elements' outer s, or in no orbital, as between the atoms. Most metals' empty p shells aren't projected on, so their neighbours' counts and shares take in part of that weight.", "The remaining notes are on the crystal's structure and ground state.", "r²SCAN can give a metal moments that are too large, or that the real one lacks, and can choose the wrong order."], "values": {"filled_shells": {"Ni 3d": {"electrons_per_atom": 8.9, "centre_eV": -1.9, "lower_mark_eV": -3.7, "upper_mark_eV": -0.6}, "Zn 3d": {"electrons_per_atom": 10.0, "centre_eV": -7.21, "lower_mark_eV": -7.4, "upper_mark_eV": -6.5}, "Ga 4s": {"electrons_per_atom": 1.3, "centre_eV": -7.56, "lower_mark_eV": -9.9, "upper_mark_eV": -2.5}, "Ga 4p": {"electrons_per_atom": 2.6, "centre_eV": -4.34, "lower_mark_eV": -7.5, "upper_mark_eV": -1.8}}, "states_at_the_fermi_level_per_eV_per_atom": 0.6, "mean_states_per_eV_per_atom_in_ranges_from_the_fermi_level": {"−1.5 to 0 eV": 2.03, "−0.3 to 0 eV": 0.73, "0 to 0.3 eV": 0.59, "0 to 1.5 eV": 0.43}, "shares_at_the_fermi_level_percent": {"Ni 3d": 78, "Ga 4p": 3, "Ga 4s": 3, "Zn 3d": 1, "the rest": 15}, "states_at_the_fermi_level_per_eV_per_atom_of_its_element": {"Ni 3d": 0.62, "Zn 3d": 0.024, "Ga 4s": 0.14, "Ga 4p": 0.14}}, "structure": {"cell": {"a": 3.54, "c": 7.058}, "sites": [["Ni", "1a", 0, 0, 0], ["Ni", "1b", 0, 0, 0.5], ["Ni", "4i", 0, 0.5, 0.2504], ["Zn", "1c", 0.5, 0.5, 0], ["Ga", "1d", 0.5, 0.5, 0.5]], "relaxed_in": "r²SCAN", "starting_structure": "a calculated one from the Alexandria database"}, "ground_state": {"method": "r²SCAN", "program": "our DFT code", "energy_above_hull_meV_per_atom": 13, "magnetic_order": "ferromagnetic"}, "notes_on_the_results": {"notes": ["Within 1.5 eV of the Fermi level the density of states, per eV and atom and averaged over about 0.1 eV, is highest (2.81) at −1.00 eV. It stays above half of that from −1.88 to −0.43 eV, which reaches beyond those 1.5 eV. Within 1.5 eV of the Fermi level it is lowest (0.24) at +1.05 eV."]}, "run_times": {"this_property": ["Our DFT code, r²SCAN single point with density of states (8 atoms, 500 k-points, 3,610-point k-mesh for the density of states, spin-polarised): 38 s on 16 vCPUs (AMD EPYC)."]}}